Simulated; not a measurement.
{"formula": "Ge(SO3)2", "space_group": "P2_1/c", "property": "point defect", "of": {"defect": "interstitial Cu"}, "method": {"name": "r²SCAN supercell at one k-point, searched from several starting structures in PBEsol, relaxed in VASP, given its energies by single points in our DFT code, corrected for its size, and set against HSE06's band edges", "program": "VASP 6.6.1 for the supercells' structures, with our DFT code for their energies, our DFT code for the band edges and the permittivity, our DFT code for the search for higher spins, and pydefect 0.10.1 for the correction", "known_error": "Twenty-nine levels of Ti to Cu, nearly all in tetrahedral semiconductors, were 0.2 eV from measured ones on average, but both in gaps of over 3.5 eV were 0.8 too high; formation energies were 0.5 eV off for Schottky and Frenkel pairs, nearly all in halides, and a like calculation of neutral oxygen vacancies was 0.8 eV off. All those tests but the oxygen vacancies' had VASP's energies for the supercells, and not our DFT code's. For those energies the cells weren't relaxed again in our DFT code, which would usually change the energies only slightly. A capture's relaxation and emission peak are more sensitive to that."}, "notes": ["Charges from +3 to −1 were calculated, in a supercell of 72 atoms whose images lie 9.8 Å apart. There, at one mean-value k-point, away from Γ, VASP relaxed twelve defect structures with PBEsol, and then, with r²SCAN, the best at each charge that the defect held. A relaxation stops, often at its first step in the second functional, once it is predicted to gain under 4 meV more in the first or 8 meV in the second, and that gain is counted. One that runs out of steps may have up to 50 meV left. The size correction (after Kumagai and Oba) uses a static permittivity of 6.0 to 8.7 by axis.", "Where Cu has a partly filled d or f shell, its levels are less sure, since r²SCAN misplaces such a shell.", "The remaining notes are on the crystal's structure and ground state.", "The gap in r²SCAN is typically 20 to 30% too narrow, by our tests."], "caution": "Some of these results are doubtful; see the notes after them.", "structure": {"cell": {"a": 4.907, "b": 6.643, "c": 8.67, "beta": 123.88}, "sites": [["Ge", "2a", 0, 0, 0], ["S", "4e", 0.32, 0.1866, 0.8086], ["O", "4e", 0.206, 0.0934, 0.2457], ["O", "4e", 0.2771, 0.1717, 0.9733], ["O", "4e", 0.3035, 0.7152, 0.5857]], "relaxed_in": "r²SCAN", "starting_structure": "a guess, made by putting other elements into another crystal's structure, and relaxing or resizing it with learned potentials"}, "values": {"host_band_gap_eV": 5.07, "stable_charges": null, "transition_levels": [{"charges": "+2/+1", "above_valence_band_eV": 1.28, "below_conduction_band_eV": 3.79}, {"charges": "+1/-1", "above_valence_band_eV": null, "below_conduction_band_eV": null}], "formation_energy_with_fermi_level_at_valence_band_top_eV": {"+2": -2.38, "+1": -1.1, "0": null, "-1": 6.94}, "formation_energy_with_fermi_level_in_mid_gap_eV": 1.44, "growth_for_these_energies": {"favours_the_defect": "most", "chemical_potentials_from_elements_at_0_K_eV": {"Cu": -0.79}, "in_equilibrium_with": ["the phases into which the crystal would decompose, in its place", "elemental S", "solid GeO₂ from the Materials Project", "solid Ge(SO₄)₂ from our own calculations", "solid CuSO₄ from the Materials Project"]}, "unpaired_electrons": {"+2": 1, "+1": 0, "-1": 0}, "capture_of_a_carrier": {"charge_before": 2, "captures": "electron", "zero_phonon_line_eV": 3.79, "relaxation_energy_eV": 0.78, "mean_phonon_energy_meV": 70, "huang_rhys_factor": null, "classical_barrier_to_nonradiative_capture_eV": 2.9, "emission_peak_if_radiative_eV": 3.01, "emission_width_at_300_K_eV": 0.59}}, "ground_state": {"method": "r²SCAN", "program": "our DFT code", "energy_above_hull_meV_per_atom": 32, "magnetic_order": "none"}, "notes_on_the_results": {"notes": ["Aligned by the mean electrostatic potential, HSE06's valence-band top lies 0.72 eV below r²SCAN's, and its conduction-band bottom 0.35 eV above r²SCAN's, whose gap is 4.00 eV with the supercell's settings. Unless it is said below, a deep level stays put while those edges move, so its depth changes by that edge's shift.", "The formation energies and levels are from single points in our DFT code with r²SCAN, at the same k-point, on the structures that VASP relaxed: the perfect cell's and the defect's at charges of +3, +2, +1, 0 and −1. The elements' energies are our DFT code's too, as the chemical potentials are. The structures, the spins, the orbitals that decide which states count and the relaxation that follows a capture are VASP's. So are r²SCAN's own gap and band edges above, and the energy by which the perfect crystal traps a carrier, which therefore compares only roughly with the energies here.", "A charge between +1 and −1 may be stable too.", "At a charge of +1, it has 4 O at 2.10 to 2.43 Å and 1 S at 2.16 Å. At a charge of +2, with one unpaired electron and 56% of the atoms' spin on one Cu, it has 2 O at 2.04 Å. At a charge of −1, it has 1 O at 1.95 Å and 1 S at 2.13 Å, and 2 O atoms have moved 0.8 to 0.9 Å off their sites.", "These energies put the crystal 32 meV per atom above its competing phases of other formulas, so it is taken as level with them, which narrows the chemical potentials' range or fixes them. From its element at 0 K, whatever else that would form, it costs 0.79 eV less.", "Where a closed shell's last filled and first empty orbitals lay close in energy and were at least partly localised, our DFT code relaxed it in r²SCAN both without spin and as a triplet. For the charge of +3, where they lay 0.12 eV apart, the triplet puts a hole into the valence band, and so isn't counted as a state of the defect; its total energy is 0.11 eV lower than the closed shell's. With the true, wider gap the defect might hold such a triplet, so the spin at +3 is unsure in r²SCAN. No state with opposed spins and no net moment was sought.", "At a charge of +2 the defect can capture an electron from the conduction-band bottom, which frees 3.79 eV. The atoms then move, by 6.1 amu^½ Å in mass-weighted distance, and give 0.78 eV to phonons, so the emission peaks at 3.01 eV. Of that relaxation, 0.32 eV is the correction for the cell's size, mostly for the ions' polarisation beyond it. The motion and its forces are only those within the cell. By the forces that set off that motion, the phonons' mean energy is 70 meV, and so the Huang–Rhys factor is 11. That makes the band 0.55 eV wide at half its height in the cold, and 0.59 eV at 300 K. The two states' parabolas cross 2.9 eV up, which is the classical barrier to capture without light. Any error in HSE06's gap passes into these energies. Stiff modes rule the phonons' mean energy, and far softer ones the atoms' motion, so that Huang–Rhys factor can't be trusted. This isn't the light of a transition within Cu's own d or f shells, which wasn't calculated. The electron is taken from its band's edge, though by this method it first traps itself in this crystal, by 0.48 eV, which would lower the zero-phonon line by as much. In our tests in GaN, this method's emission peaks were 0.15 to 0.9 eV too low.", "This method gives each carrier all of its band edge's move from r²SCAN to HSE06, or none of it, though a carrier may really take a part. Carriers that several atoms near the defect share are given none, which may leave the calculated state too low at a charge of +3 and +2. So the energy at a charge of +3 turns on that, and isn't settled.", "These numbers aren't settled, and are only for information. With the Fermi level at the valence-band top, the formation energy came out at −2.12 eV at a charge of +3.", "O₂ is taken as no richer than at 1000 K and 1 bar, and all else is at 0 K. With the Fermi level near enough to the valence-band top its energy is below zero, so it would form until it had pushed the Fermi level back.", "By this method, the last hole at a charge of +2 is bound hardly more deeply, if at all, than one that traps itself in the perfect crystal, which gains 1.32 eV with its self-interaction avoided. So it may belong or pass to the host, and that charge may not be stable. Each charge's spin was chosen at a k-point that splits degenerate levels, and in PBEsol unless another came close there or a triplet was run as above, so a higher one may be the true one. Only its likeliest places were calculated, so a lower one may have been missed. Only the nearest neighbours are listed, so longer bonds may be left out. HSE06 often makes so wide a gap too narrow, by a few tenths of an eV or, in the widest, by over 2 eV, so levels may lie further from one edge or both than is given, and one just inside the true gap may be missed. The edges' error also passes into the formation energies of charged states, and of those with a shallow or localised carrier.", "At some charges this defect may be lower with a carrier that traps itself beside it, since such a trap wasn't sought at every charge. So the values that this is likeliest to change aren't given, and the others are for the structures that were found."]}, "run_times": {"this_property": ["Our DFT code, r²SCAN single point (18 atoms, 48 k-points): 13 s on 4 vCPUs (Intel Xeon).", "Our DFT code, HSE06 single point with band energies (18 atoms, 24 k-points, bands at 1 k-point): 39 s on 16 vCPUs (AMD EPYC).", "Our DFT code, r²SCAN single point with band energies (18 atoms, 72 k-points, bands at 4 k-points): 13 s on 4 vCPUs (AMD EPYC).", "Our DFT code, r²SCAN DFPT Γ-point phonons, permittivity and Born charges with their ground state (18 atoms, 48 k-points, further k-points of its own for the field's response): 35 s on 16 vCPUs (AMD EPYC).", "pydefect, finite-size charge corrections, 17 runs: 2 to 4 s each on 4 vCPUs, summing to 45 s.", "Our DFT code, r²SCAN relaxation of a supercell's atoms, to compare its spins, 2 runs (73 atoms, 1 k-point): 3.0 min (5 steps) and 14 min (spin-polarised, 8 steps) on 4 vCPUs (Intel Xeon).", "Our DFT code, r²SCAN single point, 6 runs (1 k-point): from 20 s (72 atoms) to 2.1 min (73 atoms, spin-polarised, charged cell) on 4 vCPUs (Intel Xeon), summing to 6.9 min.", "Its runs, timed or not, include those on the perfect crystal, and any on an element, but not those behind its hull of competing phases."]}}